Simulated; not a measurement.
{"formula": "C16H16BFeP", "space_group": "P-1", "property": "electric field gradients and quadrupole couplings", "method": {"name": "r²SCAN+rVV10", "program": "dft", "known_error": "In our tests on 74 crystals, 83 quadrupole couplings of various elements lay typically 10% from the measured ones, and within 25% four times in five, though small ones can be far off."}, "notes": ["The gradients are for atoms at rest. Vzz is the tensor's principal value of largest size. A coupling is the size of eQVzz/h, for the isotope's tabulated quadrupole moment Q (Stone, IAEA, INDC(NDS)-0833, 2021). A site's number counts its element's sites in the structure's order.", "Our tests had no ²H. Where water or a CH₃, NH₃ or NH₄ group turns, a measured coupling is an average, and can be far smaller.", "The remaining notes are on the crystal's structure and ground state.", "In a crystal of molecules, the gap in r²SCAN+rVV10 was typically 35 to 45% narrower than by G₀W₀ in our tests."], "structure": {"cell": {"a": 7.289, "b": 8.89, "c": 11.731, "alpha": 73.05, "beta": 83.58, "gamma": 67.27}, "sites": [["Fe", "2i", 0.1051, 0.2173, 0.1634], ["B", "2i", 0.2642, 0.723, 0.1636], ["C", "2i", 0.0597, 0.1454, 0.3392], ["C", "2i", 0.0612, 0.0227, 0.2803], ["C", "2i", 0.097, 0.6974, 0.7107], ["C", "2i", 0.0993, 0.8901, 0.8061], ["C", "2i", 0.1944, 0.7195, 0.8002], ["C", "2i", 0.2023, 0.3154, 0.9957], ["C", "2i", 0.1988, 0.2944, 0.576], ["C", "2i", 0.24, 0.1398, 0.0201], ["C", "2i", 0.2597, 0.3553, 0.461], ["C", "2i", 0.2977, 0.3387, 0.0854], ["C", "2i", 0.3344, 0.2204, 0.6695], ["C", "2i", 0.3602, 0.0502, 0.1268], ["C", "2i", 0.3945, 0.1772, 0.1664], ["C", "2i", 0.4066, 0.7362, 0.4685], ["C", "2i", 0.4566, 0.3403, 0.4388], ["C", "2i", 0.4674, 0.7955, 0.3527], ["P", "2i", 0.2944, 0.8823, 0.2311], ["H", "2i", 0.046, 0.3039, 0.5937], ["H", "2i", 0.1143, 0.4144, 0.9226], ["H", "2i", 0.1375, 0.5817, 0.6843], ["H", "2i", 0.1336, 0.9426, 0.8693], ["H", "2i", 0.1648, 0.1221, 0.4063], ["H", "2i", 0.1612, 0.8034, 0.0757], ["H", "2i", 0.155, 0.4143, 0.3876], ["H", "2i", 0.1794, 0.0831, 0.972], ["H", "2i", 0.1846, 0.644, 0.2405], ["H", "2i", 0.2525, 0.7496, 0.4861], ["H", "2i", 0.296, 0.4581, 0.0918], ["H", "2i", 0.2865, 0.1743, 0.7593], ["H", "2i", 0.3189, 0.6236, 0.8542], ["H", "2i", 0.4316, 0.6378, 0.1404], ["H", "2i", 0.4738, 0.1536, 0.2462], ["H", "2i", 0.498, 0.6104, 0.6509]], "relaxed_in": "r²SCAN+rVV10", "starting_structure": "a measured one from the Crystallography Open Database"}, "values": {"sites": {"Fe": {"Vzz_1e21_V_per_m2": 9.42, "asymmetry": 0.13}, "B": {"Vzz_1e21_V_per_m2": 1.18, "asymmetry": 0.05, "Vzz_axis": "towards a neighbouring P", "isotope": "11B", "quadrupole_coupling_size_MHz": 1.16, "highest_NQR_line_MHz": 0.581}, "C1": {"Vzz_1e21_V_per_m2": 1.89, "asymmetry": 0.62}, "C2": {"Vzz_1e21_V_per_m2": 1.53, "asymmetry": 0.05}, "C3": {"Vzz_1e21_V_per_m2": 1.89, "asymmetry": 0.28}, "C4": {"Vzz_1e21_V_per_m2": 1.98, "asymmetry": 0.56}, "C5": {"Vzz_1e21_V_per_m2": 2.05, "asymmetry": 0.34}, "C6": {"Vzz_1e21_V_per_m2": 2.28, "asymmetry": 0.34}, "C7": {"Vzz_1e21_V_per_m2": 3.04, "asymmetry": 0.1}, "C8": {"Vzz_1e21_V_per_m2": 2.07, "asymmetry": 0.53}, "C9": {"Vzz_1e21_V_per_m2": 3.26, "asymmetry": 0.08}, "C10": {"Vzz_1e21_V_per_m2": 2.28, "asymmetry": 0.4}, "C11": {"Vzz_1e21_V_per_m2": 2.96, "asymmetry": 0.13}, "C12": {"Vzz_1e21_V_per_m2": 1.5, "asymmetry": 0.15}, "C13": {"Vzz_1e21_V_per_m2": 1.88, "asymmetry": 0.63}, "C14": {"Vzz_1e21_V_per_m2": 3.0, "asymmetry": 0.13}, "C15": {"Vzz_1e21_V_per_m2": 3.21, "asymmetry": 0.04}, "C16": {"Vzz_1e21_V_per_m2": 2.08, "asymmetry": 0.66}, "P": {"Vzz_1e21_V_per_m2": -9.91, "asymmetry": 0.22}, "H1": {"Vzz_1e21_V_per_m2": 2.86, "asymmetry": 0.05, "isotope": "2H", "quadrupole_coupling_size_MHz": 0.198, "highest_NQR_line_MHz": 0.151}, "H2": {"Vzz_1e21_V_per_m2": 2.89, "asymmetry": 0.04, "isotope": "2H", "quadrupole_coupling_size_MHz": 0.2, "highest_NQR_line_MHz": 0.152}, "H3": {"Vzz_1e21_V_per_m2": 2.92, "asymmetry": 0.06, "isotope": "2H", "quadrupole_coupling_size_MHz": 0.202, "highest_NQR_line_MHz": 0.154}, "H4": {"Vzz_1e21_V_per_m2": 3.02, "asymmetry": 0.05, "isotope": "2H", "quadrupole_coupling_size_MHz": 0.208, "highest_NQR_line_MHz": 0.159}, "H5": {"Vzz_1e21_V_per_m2": 2.93, "asymmetry": 0.06, "isotope": "2H", "quadrupole_coupling_size_MHz": 0.202, "highest_NQR_line_MHz": 0.155}, "H6": {"Vzz_1e21_V_per_m2": 1.93, "asymmetry": 0.01, "isotope": "2H", "quadrupole_coupling_size_MHz": 0.133, "highest_NQR_line_MHz": 0.1}, "H7": {"Vzz_1e21_V_per_m2": 2.88, "asymmetry": 0.05, "isotope": "2H", "quadrupole_coupling_size_MHz": 0.199, "highest_NQR_line_MHz": 0.151}, "H8": {"Vzz_1e21_V_per_m2": 3.02, "asymmetry": 0.05, "isotope": "2H", "quadrupole_coupling_size_MHz": 0.209, "highest_NQR_line_MHz": 0.159}, "H9": {"Vzz_1e21_V_per_m2": 1.91, "asymmetry": 0.02, "isotope": "2H", "quadrupole_coupling_size_MHz": 0.132, "highest_NQR_line_MHz": 0.1}, "H10": {"Vzz_1e21_V_per_m2": 2.86, "asymmetry": 0.07, "isotope": "2H", "quadrupole_coupling_size_MHz": 0.198, "highest_NQR_line_MHz": 0.152}, "H11": {"Vzz_1e21_V_per_m2": 2.87, "asymmetry": 0.05, "isotope": "2H", "quadrupole_coupling_size_MHz": 0.198, "highest_NQR_line_MHz": 0.151}, "H12": {"Vzz_1e21_V_per_m2": 2.86, "asymmetry": 0.06, "isotope": "2H", "quadrupole_coupling_size_MHz": 0.198, "highest_NQR_line_MHz": 0.151}, "H13": {"Vzz_1e21_V_per_m2": 2.92, "asymmetry": 0.05, "isotope": "2H", "quadrupole_coupling_size_MHz": 0.202, "highest_NQR_line_MHz": 0.154}, "H14": {"Vzz_1e21_V_per_m2": 1.91, "asymmetry": 0.03, "isotope": "2H", "quadrupole_coupling_size_MHz": 0.132, "highest_NQR_line_MHz": 0.1}, "H15": {"Vzz_1e21_V_per_m2": 2.94, "asymmetry": 0.06, "isotope": "2H", "quadrupole_coupling_size_MHz": 0.203, "highest_NQR_line_MHz": 0.155}, "H16": {"Vzz_1e21_V_per_m2": 2.87, "asymmetry": 0.05, "isotope": "2H", "quadrupole_coupling_size_MHz": 0.198, "highest_NQR_line_MHz": 0.151}}}, "ground_state": {"method": "r²SCAN+rVV10", "program": "dft", "energy_above_hull_meV_per_atom": 235, "magnetic_order": "none"}, "notes_on_the_results": {"notes": ["By Löwdin's projections, B's p orbital along the axis of Vzz holds 0.81 electrons, and the two across it 1.01 each on average. These counts move charge from anions to cations, so they compare only between sites with like neighbours, and to about 0.03 electron. In our tests such counts followed large changes of a gradient, but not always those of about 10%."]}, "run_times": {"this_property": ["r²SCAN+rVV10 single point with electric field gradients (70 atoms, 60 k-points): 34 s on 16 vCPUs (AMD EPYC).", "r²SCAN+rVV10 single point (70 atoms, 60 k-points): 52 s on 16 vCPUs (AMD EPYC).", "Together these used 23 vCPU-minutes."]}}